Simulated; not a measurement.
{"formula": "Na2MgAlF7", "space_group": "Imma", "property": "barrier to an ion's migration", "of": {"ion": "Na", "charge": 1, "mechanism": "vacancy", "path": "the easiest"}, "method": {"name": "HSE06 in a supercell, on paths from nudged elastic bands in the learned potential PET-MAD", "program": "The DFT code, with UPET 0.3.1 and ASE 3.30 for the paths", "known_error": "In our tests on 21 barriers of charged defects in insulators, nearly all of them vacancies, HSE06 missed the measured one by 0.16 eV on average and was too low in 17, where r²SCAN missed by 0.13 eV."}, "notes": ["The barrier is the least energy, above the lowest form of one isolated vacancy, at which the hops that were found join into an endless path. The energy to make the vacancy, its binding to other defects, and zero-point motion are left out.", "The supercell has 88 atoms and repeats every 10.1 Å, with the crystal's lattice held. The vacancy is made by removing Na⁺, against a uniform background charge, so no polaron goes with it. The lattice is r²SCAN's, and HSE06's own could give another barrier. The potential has no notion of charge, so its own energies may be those of another charge.", "The potential's own figures and the size corrections come from structures that the learned potential PET-MAD relaxed and DFT didn't. The potential was trained on r²SCAN, and has no notion of charge.", "Each energy has its own size correction, for the strain between the defect and its periodic copies, which the potential finds in a cell of 176 atoms.", "HSE06 samples the supercell's whole zone with one special k-point.", "An element's sites are numbered in the order in which the structure lists them.", "The search follows a limited number of forms and hops, and can miss a lower path.", "Fixed settings of the search for hops, unless a run says otherwise: BFGS relaxes the defect's forms to 0.015 eV/Å or for 150 steps, whichever comes first. Each hop is first relaxed halfway along, in up to 5 of the roomiest ways past the atoms in between. Only hops that may bear on a barrier, and a few more, get a band, by one of those ways. Another way gets one only if its middle lies below that band's top, so a lower way can be missed. A band starts with 5 to 9 images between its ends, and has springs of 1 eV/Å² and the improved tangent. FIRE moves it to 0.3 eV/Å or for 25 steps, and then, with its top image climbing and looser limits for the others, to 0.04 eV/Å or for 80 steps. A band that passes a resting place is split there. A top image that hasn't settled is then moved on its own, by BFGS. A hop is given up if its ends relax to other places, if over 0.12 eV/Å is left on its top image, or if an atom jumps over 2.2 Å between images. In a larger cell BFGS relaxes each form and saddle to 0.01 eV/Å or for 110 steps, with a saddle kept from moving along its unstable mode, or along its band if none is found. It counts as lost there if its fastest atom's distance to one of its 4 nearest neighbours changes by over 0.3 Å. Any band still running 120 minutes into the search is stopped, and so is any relaxation at 180 minutes.", "Fixed settings of the denser bands in PET-MAD: up to 12 hops that still have no saddle, and may decide the easiest path or the barrier that was asked for, get such bands from two starts, and keep the lower. Those have 7 to 35 images between their ends, whatever number the run has set, and springs of 5 eV/Å². FIRE moves them whole for up to 250 steps, and only then do their top images climb, by BFGS. They are given up 220 minutes into the search, and in this potential the search's other two limits on time are 180 minutes longer than usual.", "Fixed settings of DFT's correction of a hop: it takes up to 10 quasi-Newton steps, which start from the potential's force constants and move no atom over 0.2 Å. They end once the next is predicted to change the energy by under 0.02 eV, or 0.06 after the last that is allowed, and that change is added. A saddle whose first forces reach 0.15 eV/Å (rms) is also tested by a step off it, if any step is left. HSE06 takes its own such steps after the semilocal functional's, from that one's geometry and force constants wherever it has settled the cell.", "The remaining notes are on the crystal's structure and ground state.", "The gap of a halide in r²SCAN is typically 25 to 35% too narrow, by our tests."], "values": {"barrier_eV": 0.36, "path_crosses_the_crystal": "along a", "hops_calculated_in_DFT": [{"between": "Na2 and Na2", "length_Å": 3.51, "direction": "along a", "saddle_above_the_lowest_form_eV": 0.36}], "neighbours_of_the_moving_ion": {"at_the_limiting_saddle": "3 F at 2.11 to 2.26 Å and 2 Na at 3.09 Å", "nearest_other_atom_there": "F at 3.21 Å", "nearest_F_there_had_they_not_moved": "1.76 to 2.36 Å", "nearest_F_when_it_is_on_its_lattice_site": "8 at 2.40 to 2.74 Å"}, "size_correction_in_the_barrier_eV": 0.03, "by_the_learned_potential_alone": {"barrier_eV": 0.39, "energies_along_the_limiting_hop_without_size_correction_eV": [0.01, 0.08, 0.14, 0.28, 0.37, 0.3, 0.17, 0.07, 0.0], "limiting_hop_bows_by_Å": 0.7}}, "structure": {"cell": {"a": 7.027, "b": 9.977, "c": 7.299}, "sites": [["Na", "4a", 0, 0, 0], ["Na", "4c", 0.25, 0.25, 0.25], ["Mg", "4d", 0.25, 0.25, 0.75], ["Al", "4b", 0, 0, 0.5], ["F", "4e", 0, 0.25, 0.8638], ["F", "8h", 0, 0.0867, 0.2784], ["F", "16j", 0.186, 0.1125, 0.569]], "relaxed_in": "r²SCAN", "starting_structure": "a measured one from the Crystallography Open Database"}, "ground_state": {"method": "r²SCAN", "program": "dft", "energy_above_hull_meV_per_atom": 0, "magnetic_order": "none"}, "notes_on_the_results": {"notes": ["As the potential relaxes it, without DFT, the vacancy is lowest at Na2. It is 0.23 eV higher at Na1.", "For comparison, r²SCAN by the DFT code puts the limiting saddle 0.38 eV above the same form of the vacancy, with the same correction for the cell's size, where HSE06 has 0.36. r²SCAN's forces were already small for the vacancy and the saddle, which it left as the potential had relaxed them.", "On the vacancy as the potential had relaxed it, HSE06 found forces of 0.06 eV/Å (rms), and took 1 step, which moved atoms by up to 0.09 Å. On the saddle as the potential had relaxed it, HSE06 found forces of 0.07 eV/Å (rms), and took 1 step, which moved atoms by up to 0.05 Å.", "Of 4 candidate hops, the potential has a finished band for 2. With no correction for the cell's size, it has the limiting hop's top at 0.37 eV. The lowest hop that this calculation left to the potential is one from Na2 to Na1, of 3.55 Å along ⟨111⟩, with its top at 0.52 eV. Those with no finished band include one from Na1 to Na1, of 4.99 Å along b, whose roughly relaxed middle lies at 1.59 eV.", "HSE06's barrier was sought only for the easiest path. In the semilocal functional, the easiest path takes 0.38 eV, and joining hops into one network in all three directions takes 0.58 eV, by a calculation that rests partly on structures which only the potential relaxed.", "In the supercell the potential has 0.37 eV for the saddle that limits its own easiest path, and on the same structures, with no atom moved, a second potential, PET-OMat, has 0.35 eV."]}, "run_times": {"this_property": ["HSE06 single point, 5 runs: from 6 s (22 atoms, 16 k-points) to 90 s (87 atoms, 1 k-point, charged cell) on 16 vCPUs, summing to 3.0 min.", "r²SCAN single point, 3 runs: from 4 s (22 atoms, 16 k-points) to 17 s (87 atoms, 1 k-point, charged cell) on 4 vCPUs (AMD EPYC), summing to 36 s.", "The learned potential PET-MAD, relaxations and nudged elastic bands for a vacancy's hops, then single points of the smaller cell in PET-OMat (87 atoms, at least 2 paths, minima and saddles relaxed again with 175 atoms): 5.3 min on 16 vCPUs (AMD EPYC).", "The learned potential PET-MAD, finite-difference Hessian to precondition DFT's steps, 2 runs (87 atoms): 77 to 78 s each on 4 vCPUs (AMD EPYC).", "Together these used 2.4 vCPU-hours."]}}